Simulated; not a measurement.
{"material": "amorphous Hf₅₁Ti₃₅Zr₁₄ oxide", "nominal_atomic_percent": {"Hf": 17.0, "O": 66.67, "Ti": 11.67, "Zr": 4.67}, "how_its_cells_were_made": "The learned potential PET-MAD-S 1.6 cooled 6 melts of about 100 atoms (starting temperature 3700 to 4400 K) at 81 to 98 K/ps, with its pressure corrected to DFT's, to 45% of their starting temperature, and then to 300 K in a few ps. VASP, in r²SCAN+rVV10 without spin, then relaxed each glass's atoms and volume at 0 K. Springs kept the hot anions from pairing. So fast a quench leaves more disorder than a real glass has, and the composition may really crystallise or unmix.", "cell": "Number 3 of 6. One cell's values scatter about the glass's.", "atoms_in_the_cell": {"Hf": 17, "O": 66, "Ti": 11, "Zr": 5}, "structure": {"method": "A learned potential's quench, last relaxed in r²SCAN+rVV10 by our DFT code.", "cubic_cell_side_angstrom": 10.602, "positions_angstrom": {"Hf": [[9.82, 0.03, 6.31], [7.58, 8.34, 6.9], [10.29, 7.39, 4.55], [4.79, 5.55, 2.09], [2.09, 10.55, 7.97], [4.72, 4.82, 7.22], [2.64, 4.27, 9.86], [5.15, 9.4, 9.01], [7.67, 3.82, 7.76], [4.51, 7.5, 4.71], [7.88, 0.98, 3.34], [5.29, 2.13, 9.68], [7.44, 6.57, 9.76], [10.6, 8.17, 9.72], [7.18, 5.7, 4.71], [8.43, 0.69, 9.4], [9.92, 3.65, 10.3]], "O": [[2.51, 1.49, 4.02], [6.27, 4.07, 2.77], [3.43, 5.45, 0.6], [9.33, 6.78, 0.39], [9.68, 4.2, 6.73], [3.74, 3.68, 2.79], [2.97, 2.34, 0.06], [5.84, 1.53, 4.11], [8.64, 2.81, 3.87], [0.79, 3.76, 8.89], [7.94, 0.53, 5.37], [0.57, 6.53, 6.21], [9.1, 2.45, 8.47], [1.26, 7.95, 0.61], [6.37, 7.82, 8.54], [4.5, 9.53, 4.19], [3.84, 0.64, 6.2], [2.71, 8.2, 5.5], [1.48, 1.06, 1.65], [4.25, 9.42, 0.21], [9.33, 8.76, 5.68], [5.96, 9.75, 6.99], [6.59, 7.65, 5.17], [5.46, 7.64, 2.41], [6.68, 4.25, 6.03], [3.91, 0.62, 9.08], [7.52, 6.22, 2.68], [10.3, 2.0, 5.78], [4.4, 0.98, 1.71], [6.91, 9.84, 2.68], [8.45, 10.13, 7.78], [2.98, 5.52, 8.22], [6.39, 5.49, 0.53], [5.22, 3.24, 0.73], [3.24, 6.8, 3.03], [8.9, 4.33, 1.33], [1.0, 3.96, 0.81], [1.25, 10.43, 5.98], [0.5, 6.39, 2.76], [4.32, 6.65, 6.55], [4.01, 3.49, 5.85], [2.78, 9.49, 2.31], [7.05, 1.92, 1.8], [0.91, 8.83, 8.01], [9.62, 0.27, 2.6], [8.86, 5.03, 9.07], [0.84, 3.65, 3.83], [6.36, 5.19, 8.43], [9.69, 1.71, 0.26], [7.31, 2.93, 9.93], [3.4, 8.87, 8.13], [2.0, 2.11, 7.33], [8.95, 7.57, 8.47], [8.3, 6.38, 6.47], [0.65, 6.45, 8.78], [9.48, 9.82, 10.42], [6.35, 2.13, 7.65], [0.08, 0.75, 8.08], [4.24, 3.51, 8.74], [6.48, 0.3, 9.71], [5.21, 5.69, 4.19], [9.29, 5.46, 4.26], [7.13, 8.18, 0.41], [9.1, 7.94, 2.92], [0.95, 8.71, 3.71], [1.52, 10.41, 10.04]], "Ti": [[9.9, 6.03, 7.56], [2.92, 2.13, 5.72], [7.37, 8.07, 2.17], [2.94, 0.5, 0.36], [1.83, 7.73, 2.29], [7.06, 3.78, 1.06], [9.89, 3.65, 4.74], [10.5, 0.3, 1.07], [0.19, 2.59, 7.52], [5.23, 2.47, 2.61], [9.39, 6.08, 2.08]], "Zr": [[2.31, 7.27, 7.34], [1.95, 2.94, 2.35], [5.97, 0.9, 6.09], [4.88, 9.61, 2.16], [2.49, 9.97, 4.4]]}}, "density": {"method": "The volume that VASP's r²SCAN+rVV10 gave after the learned potential's quench.", "known_error": "It was 4% from the measured density (root mean square) in 45 oxide glasses and dense films.", "g_per_cm3": 7.07}, "thermal_conductivity": {"method": "Calculated by the harmonic theory of Allen and Feldman, in r²SCAN+rVV10 without spin, by our plane-wave PAW DFT code. That relaxed the cell's atoms again at its volume, to 0.003 eV/Å, and found its force constants by perturbation theory, at 500 eV and Γ. They were interpolated to 4×4×4 wavevectors, with the long-ranged forces of the Born charges. A mode's diffusivity sums its couplings to the others by the heat flux, and we gave that sum's delta function a Gaussian's standard deviation of 1.2 meV, which is four spacings of the lower half of the modes. The modes have Bose–Einstein statistics, and the structure is frozen at every temperature. Anharmonicity, the long free paths of sound waves, any electrons' heat and a film's interfaces are left out.", "known_error": "It usually reads low, and it failed its check on films. For about 55 bulk oxide glasses at room temperature, it gave a median 0.8 of the measured value, and 0.65 to 1.1 for eight in ten. About a quarter of those were measured as diffusivities, which we multiplied by our own heat capacities. For 19 oxide and nitride films the median was 0.8 too, but that range was 0.5 to 1.6, and it predicted the changes between one laboratory's films no better than assuming none. In–Zn and In–Ga–Zn oxides read 0.45 to 0.75, and no oxide of Hf or Zr could be checked. Other temperatures are nearly unchecked, and the cold values can be much lower still, as Si₃N₄'s was at 100 K.", "cautions": ["Some of these results are doubtful; see the notes after them."], "at_300_k_w_per_m_k": 0.851, "along_x_y_and_z_at_300_k_w_per_m_k": [0.898, 0.811, 0.845], "by_temperature_w_per_m_k": {"100 K": 0.388, "150 K": 0.554, "200 K": 0.684, "250 K": 0.781, "300 K": 0.851, "400 K": 0.941, "500 K": 0.992, "600 K": 1.02}, "notes_on_the_results": {"cautions": ["In this cell, some interpolated modes away from Γ are imaginary, and are left out."]}}, "dielectric_response": {"method": "Perturbation theory in r²SCAN+rVV10 by our DFT code, on a shifted 2×2×2 mesh, with the ions' part from the harmonic modes at Γ. One soft mode can dominate that part in a cell.", "known_error": "These weren't themselves checked against measurements. In 356 oxide cells both constants were a median 2% above those of a method in VASP, whose static constant erred by about 25% against measured oxides. That one was 1.6 to 1.8 times too high for five of nine films with much La or Zr, and only 0.4 to 0.6 of the four highest measured constants, those of Nb₂O₅, SrTa₂O₆, LaLuO₃ and a bismuth borate.", "electronic_dielectric_constant": 4.75, "static_dielectric_constant": 34.1, "mean_born_charges_e": {"Hf": 5.22, "O": -2.54, "Ti": 4.71, "Zr": 5.37}}, "run_times": ["r²SCAN+rVV10 relaxation, perturbation theory with a field and Allen–Feldman sums in our DFT code (99 atoms): 681 s on 16 vCPUs (AMD EPYC)."]}